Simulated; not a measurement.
{"formula": "SrTiO3", "space_group": "I4/mcm", "property": "dielectric response", "method": {"name": "r²SCAN perturbation theory, at 0 K", "program": "dft", "known_error": "In our tests against measurements, in r²SCAN, electronic permittivities over 5, in transition metals' compounds, were typically 16% too high (12 crystals)."}, "notes": ["The indices and the reflectance, at normal incidence, hold well below the gap and above the vibrations, and the polarisability is by Clausius and Mossotti's relation. A single permittivity is a mean over directions, and the single index and the reflectance follow from the mean electronic permittivity. The principal indices are listed lowest first, and the birefringence is their spread.", "Tensors have x along a and y in the plane of a and b, and a Born tensor is that of the atom at its site's listed position, with a row for each direction of the field. An element's sites are numbered in the structure's order.", "The listed frequencies are harmonic, at Γ and transverse, with each degenerate set given once, and a negative one is imaginary. Stability away from Γ wasn't calculated.", "The remaining notes are on the crystal's structure and ground state.", "The gap in r²SCAN is typically 20 to 30% too narrow, by our tests."], "structure": {"cell": {"a": 5.518, "c": 7.827}, "sites": [["Sr", "4b", 0, 0.5, 0.25], ["Ti", "4c", 0, 0, 0], ["O", "4a", 0, 0, 0.25], ["O", "8h", 0.2333, 0.7333, 0]], "relaxed_in": "r²SCAN", "starting_structure": "a calculated one from the Materials Project"}, "values": {"static_permittivity": null, "electronic_permittivity": 5.65, "ionic_permittivity": null, "refractive_index": 2.38, "principal_refractive_indices": [2.375, 2.375, 2.378], "birefringence": 0.002, "reflectance_below_the_gap": 0.166, "electronic_polarisability_Å3_per_formula_unit": 8.64, "static_permittivity_tensor": null, "electronic_permittivity_tensor": [[5.64, 0, 0], [0, 5.64, 0], [0, 0, 5.65]], "born_charges_e": [{"site": "Sr", "mean": 2.51, "tensor": [[2.5, 0, 0], [0, 2.5, 0], [0, 0, 2.53]]}, {"site": "Ti", "mean": 7.13, "tensor": [[7.13, -0.22, 0], [0.22, 7.13, 0], [0, 0, 7.13]]}, {"site": "O1", "mean": -3.21, "tensor": [[-1.98, 0, 0], [0, -1.98, 0], [0, 0, -5.66]]}, {"site": "O2", "mean": -3.21, "tensor": [[-3.82, 1.84, 0], [1.84, -3.82, 0], [0, 0, -2.0]]}], "infrared_active_frequencies_cm-1": [-88, -87, 163, 167, 256, 433, 531, 533], "permittivity_that_each_adds": null, "other_optical_frequencies_cm-1": [25, 88, 139, 142, 261, 432, 444, 445, 470, 474, 835], "highest_polar_longitudinal_frequency_cm-1": 767}, "measured": ["The measured highest infrared-active phonon that isn't an LO mode is 546 cm⁻¹, at room temperature, by infrared reflectivity, on a bulk crystal, for the crystal whose published structure has space group Pm-3m (Xu et al., Nature Communications, 2024).", "The measured static permittivity is 316.3, at room temperature, by microwave cavity resonance, on a single crystal, for the crystal whose published structure has space group Pm-3m (Zhao et al., arXiv:2008.07088, 2020).", "The measured electronic permittivity is 5.1, for light of 0.9 eV, at 300 K, by ellipsometry, on a single crystal, for the crystal whose published structure has space group Pm-3m (Rössle et al., arXiv:1309.1245, 2013).", "The measured refractive index is 2.264, for light of 2,000 nm, by minimum deviation in a prism, on a single crystal, for the crystal whose published structure has space group Pm-3m (Bond, Journal of Applied Physics, 1965).", "A measured frequency includes anharmonicity, which a harmonic one leaves out, and a mode that the measurement doesn't see can lie higher.", "A static permittivity can change greatly with temperature where a phonon is soft.", "An index that is measured with visible or near-infrared light lies above its long-wavelength limit, and the more so the nearer the light is to the gap.", "Measured on SrTiO3 (Pm-3m): electronic permittivity 6.1 (from refractive index squared).", "Measured on SrTiO3 (perovskite, Pm-3m): electronic permittivity 5.2.", "Measured on SrTiO3 (Pm-3m): electronic permittivity 6.1 (refractive index squared).", "Measured on SrTiO3 (cubic perovskite, Pm-3m): highest zone-centre phonon 546 cm⁻¹ (earlier experimental reports).", "Measured on SrTiO3 (cubic perovskite, Pm-3m): highest zone-centre phonon 546.1 cm⁻¹ (single crystal, 300 K, FTIR reflectivity).", "Measured on SrTiO3 (Pm-3m): refractive index 2.2907 (at 1400 nm).", "Measured on SrTiO3 (Pm-3m): refractive index 2.4028 (at 600 nm).", "Measured on SrTiO3 (Pm-3m): refractive index 2.409 (single crystal, at 589 nm).", "Measured on SrTiO3 (phase not stated): size of the birefringence 0.001 (single crystal, 99% 18O-substituted, ferroelectric, approximate low-temperature maximum, zero field, rotating analyzer).", "Measured on SrTiO3 (phase not stated): size of the birefringence 0.0024 (single crystal, fully 18O-substituted, approximate low-temperature maximum, under 1.40 kV/cm along [110], rotating analyzer)."], "ground_state": {"method": "r²SCAN", "program": "dft", "energy_above_hull_meV_per_atom": 0, "magnetic_order": "none"}, "notes_on_the_results": {"notes": ["The static permittivity is too unsure to count as a result. A vibration at Γ is imaginary, at 88i cm⁻¹, so in r²SCAN the crystal would distort, unless zero-point motion or heat holds it. The ions' response holds only at a minimum. Moving the atoms along the vibration at 88i cm⁻¹ would lower the space group to Ima2 or Fmm2, or further, depending on how its components are combined. From the electrons and the real vibrations alone, the static permittivity would be 7.47 in the plane of a and b and 7.03 along c, with a mean of 7.32.", "The lowest optical vibration's kinetic energy is 65% O and 32% Ti, and the highest one's 100% O.", "By site, the lowest vibration's kinetic energy is 44% O2, 32% Ti and 21% O1.", "The structure's symmetry forbids piezoelectricity."]}, "run_times": {"this_property": ["r²SCAN DFPT Γ-point phonons, permittivity and Born charges with their ground state (10 atoms, 5×5×5 k-mesh, 5×5×5 k-mesh for the density and further k-points of its own for the field's response): 16 s on 16 vCPUs (AMD EPYC)."]}}